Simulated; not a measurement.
{"formula": "C10H10N2O2S", "space_group": "Cc", "property": "electric field gradients and quadrupole couplings", "method": {"name": "r²SCAN+rVV10", "program": "dft", "known_error": "In our tests on 74 crystals, 83 quadrupole couplings of various elements lay typically 10% from the measured ones, and within 25% four times in five, though small ones can be far off."}, "notes": ["The gradients are for atoms at rest. Vzz is the tensor's principal value of largest size. A coupling is the size of eQVzz/h, for the isotope's tabulated quadrupole moment Q (Stone, IAEA, INDC(NDS)-0833, 2021). A site's number counts its element's sites in the structure's order.", "Our tests had no ²H, and no ¹⁴N in a molecule. Where water or a CH₃, NH₃ or NH₄ group turns, a measured coupling is an average, and can be far smaller.", "The remaining notes are on the crystal's structure and ground state.", "In a crystal of molecules, the gap in r²SCAN+rVV10 was typically 35 to 45% narrower than by G₀W₀ in our tests."], "caution": "Some of these results are doubtful; see the notes after them.", "values": {"sites": {"C1": {"Vzz_1e21_V_per_m2": -1.27, "asymmetry": 0.33}, "C2": {"Vzz_1e21_V_per_m2": 5.02, "asymmetry": 0.12}, "C3": {"Vzz_1e21_V_per_m2": 2.81, "asymmetry": 0.08}, "C4": {"Vzz_1e21_V_per_m2": 2.42, "asymmetry": 0.17}, "C5": {"Vzz_1e21_V_per_m2": 2.23, "asymmetry": 0.32}, "C6": {"Vzz_1e21_V_per_m2": 2.48, "asymmetry": 0.2}, "C7": {"Vzz_1e21_V_per_m2": -2.72, "asymmetry": 0.07}, "C8": {"Vzz_1e21_V_per_m2": 2.71, "asymmetry": 0.39}, "C9": {"Vzz_1e21_V_per_m2": -2.22, "asymmetry": 0.37}, "C10": {"Vzz_1e21_V_per_m2": 3.4, "asymmetry": 1.0}, "H1": {"Vzz_1e21_V_per_m2": 2.93, "asymmetry": 0.07, "isotope": "2H", "quadrupole_coupling_size_MHz": 0.203, "highest_NQR_line_MHz": 0.156}, "H2": {"Vzz_1e21_V_per_m2": 2.76, "asymmetry": 0.09, "isotope": "2H", "quadrupole_coupling_size_MHz": 0.191, "highest_NQR_line_MHz": 0.147}, "H3": {"Vzz_1e21_V_per_m2": 2.8, "asymmetry": 0.08, "isotope": "2H", "quadrupole_coupling_size_MHz": 0.193, "highest_NQR_line_MHz": 0.149}, "H4": {"Vzz_1e21_V_per_m2": 2.91, "asymmetry": 0.05, "isotope": "2H", "quadrupole_coupling_size_MHz": 0.201, "highest_NQR_line_MHz": 0.154}, "H5": {"Vzz_1e21_V_per_m2": 2.95, "asymmetry": 0.06, "isotope": "2H", "quadrupole_coupling_size_MHz": 0.204, "highest_NQR_line_MHz": 0.156}, "H6": {"Vzz_1e21_V_per_m2": 2.73, "asymmetry": 0.07, "isotope": "2H", "quadrupole_coupling_size_MHz": 0.189, "highest_NQR_line_MHz": 0.144}, "H7": {"Vzz_1e21_V_per_m2": 2.67, "asymmetry": 0.07, "isotope": "2H", "quadrupole_coupling_size_MHz": 0.184, "highest_NQR_line_MHz": 0.142}, "H8": {"Vzz_1e21_V_per_m2": 2.48, "asymmetry": 0.16, "isotope": "2H", "quadrupole_coupling_size_MHz": 0.171, "highest_NQR_line_MHz": 0.136}, "H9": {"Vzz_1e21_V_per_m2": 2.77, "asymmetry": 0.09, "isotope": "2H", "quadrupole_coupling_size_MHz": 0.191, "highest_NQR_line_MHz": 0.148}, "H10": {"Vzz_1e21_V_per_m2": 2.88, "asymmetry": 0.06, "isotope": "2H", "quadrupole_coupling_size_MHz": 0.199, "highest_NQR_line_MHz": 0.152}, "O1": {"Vzz_1e21_V_per_m2": -14.9, "asymmetry": 0.07, "isotope": "17O", "quadrupole_coupling_size_MHz": 9.24, "highest_NQR_line_MHz": 2.77}, "O2": {"Vzz_1e21_V_per_m2": 15.8, "asymmetry": 0.37, "isotope": "17O", "quadrupole_coupling_size_MHz": 9.75, "highest_NQR_line_MHz": 2.85}, "N1": {"Vzz_1e21_V_per_m2": -5.38, "asymmetry": 0.56, "Vzz_axis": "at 88° to the line to its nearest atom, an H", "isotope": "14N", "quadrupole_coupling_size_MHz": 2.66, "highest_NQR_line_MHz": 2.37}, "N2": {"Vzz_1e21_V_per_m2": -6.21, "asymmetry": 0.64, "Vzz_axis": "at 51° to its shortest bond (to C)", "isotope": "14N", "quadrupole_coupling_size_MHz": 3.07, "highest_NQR_line_MHz": 2.8}, "S": {"Vzz_1e21_V_per_m2": -25.4, "asymmetry": 0.73, "isotope": "33S", "quadrupole_coupling_size_MHz": 42.6, "highest_NQR_line_MHz": 23.1}}}, "structure": {"cell": {"a": 8.557, "b": 13.447, "c": 9.479, "beta": 114.01}, "sites": [["C", "4a", 0, 0.0012, 0], ["C", "4a", 0.0404, 0.2585, 0.7913], ["C", "4a", 0.0523, 0.3236, 0.1744], ["C", "4a", 0.0638, 0.2849, 0.3157], ["C", "4a", 0.1583, 0.4002, 0.1682], ["C", "4a", 0.1841, 0.3197, 0.4556], ["C", "4a", 0.2799, 0.4336, 0.3085], ["C", "4a", 0.3069, 0.0063, 0.2452], ["C", "4a", 0.2963, 0.3935, 0.4513], ["C", "4a", 0.3722, 0.0977, 0.1931], ["H", "4a", -0.0234, 0.2263, 0.3154], ["H", "4a", 0.0759, 0.2136, 0.895], ["H", "4a", 0.1552, 0.2798, 0.7756], ["H", "4a", 0.1478, 0.4306, 0.0589], ["H", "4a", 0.1921, 0.2892, 0.564], ["H", "4a", 0.2397, 0.0276, 0.3166], ["H", "4a", 0.4152, 0.0393, 0.819], ["H", "4a", 0.4422, 0.4639, 0.7609], ["H", "4a", 0.4531, 0.2812, 0.1898], ["H", "4a", 0.4578, 0.2058, 0.5675], ["O", "4a", 0.3521, 0.1179, 0.0628], ["O", "4a", 0.4592, 0.1537, 0.3171], ["N", "4a", 0.4108, 0.5016, 0.3439], ["N", "4a", 0.4351, 0.4364, 0.5698], ["S", "4a", 0.1795, 0.0737, 0.5888]], "relaxed_in": "r²SCAN+rVV10", "starting_structure": "a measured one from the Crystallography Open Database"}, "ground_state": {"method": "r²SCAN+rVV10", "program": "dft", "energy_above_hull_meV_per_atom": 210, "magnetic_order": "none"}, "notes_on_the_results": {"notes": ["By Löwdin's projections, N1's p orbital along the axis of Vzz holds 1.53 electrons, and the two across it 1.25 each on average; N2's p orbital along the axis of Vzz holds 1.54 electrons, and the two across it 1.22 each on average. These counts move charge from anions to cations, so they compare only between sites with like neighbours, and to about 0.03 electron. In our tests such counts followed large changes of a gradient, but not always those of about 10%.", "Where the asymmetry is near 1, Vzz's sign and axis say little.", "The remaining notes are on the crystal's structure and ground state.", "Its volume ends 8% smaller and its cell's a ends 8% shorter than in the measured structure from which it began. The calculation leaves out thermal and zero-point expansion."]}, "run_times": {"this_property": ["r²SCAN+rVV10 single point with electric field gradients (50 atoms, 84 k-points): 24 s on 16 vCPUs (AMD EPYC).", "r²SCAN+rVV10 single point (50 atoms, 84 k-points): 33 s on 16 vCPUs (AMD EPYC).", "Together these used 15 vCPU-minutes."]}}